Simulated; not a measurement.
{"material": "amorphous Sb₁₅Ge₅Te₅₄.₄Se₂₅.₆", "family": "chalcogenide glasses", "design": {"Ge": 5, "As": 0, "Sb": 15, "Si": 0, "Ga": 0, "chalcogens": {"Te": 68, "Se": 32}}, "nominal_atomic_percent": {"Sb": 15, "Ge": 5, "Te": 54.4, "Se": 25.6}, "method": "A learned potential (a NEP fitted to r²SCAN-D3) cooled 16 melts of about 400 atoms from 1400 K at 0.5 K/ps in LAMMPS. The melts were cooled under 0.1 GPa, which was then released. The densities and neighbours are the potential's, at 300 K, over the 16 that stayed amorphous. The mean coordination counts an atom's neighbours, which lie within 1.18 times the sum of the covalent radii. The neighbours are counted in the same way. The rest are means over small cells, which the potential quenched faster. r²SCAN-D3 in the DFT code relaxed the atoms without spin, in a cell whose volume the potential had set, and HSE06 was run on the result. A gap lies between a cell's highest filled and lowest empty levels at Γ. The gap without tail states leaves about four orbitals per hundred atoms out of each band. The formation energy is from the elements' crystals, with no correction. The quench is many orders of magnitude faster than any real melt's, and the glass has no hydrogen or pores, so a deposited film may be denser or lighter. This composition may crystallise or unmix when it is really melted. In tests r²SCAN-D3 lowered the potential's resting cells by 20 to 75 meV/atom, so the potential's structures are approximate.", "check_against_measurements": {"summary": "This method's density was compared with 44 bulk chalcogenide glasses. It was 5% low on average and 12% low at worst, and a change between any two was off by 4.4% (root mean square). Between like glasses of one series it did no better than keeping the volume of an atom constant. The error follows the composition, for a reason that is unchecked. Ge–As–Se glasses with at most 25% Ge and at least 60% Se were 6 to 10% too light and GeS₂ 12%, while selenides with 33 to 40% Ge were within 2%, glasses with Ga within about 3%, and tellurides 0 to 5% too light. The number density is the same quantity over the known mean mass, so it has the same errors. No deposited film was compared, and nor was any gap, formation energy or coordination number.", "properties": {"density": {"bar": "met", "least_change_taken_as_resolved": "13%"}, "number density": {"bar": "met", "least_change_taken_as_resolved": "13%"}}}, "density_g_per_cm3": {"mean": 5.454, "standard_error": 0.006}, "atoms_per_nm3": {"mean": 29.451, "standard_error": 0.031}, "mean_coordination": {"mean": 2.57, "standard_error": 0.009}, "formation_energy_ev_per_atom": {"mean": -0.01, "standard_error": 0.003}, "r2scan_gap_ev": {"mean": 0.405, "standard_error": 0.037}, "r2scan_gap_without_tail_states_ev": {"mean": 0.994, "standard_error": 0.027}, "hse06_gap_ev": {"mean": 0.607, "standard_error": 0.064}, "hse06_gap_without_tail_states_ev": {"mean": 1.322, "standard_error": 0.036}, "each_glass_density_g_per_cm3": [5.443, 5.43, 5.431, 5.46, 5.439, 5.413, 5.482, 5.466, 5.49, 5.492, 5.462, 5.445, 5.459, 5.43, 5.465, 5.459], "neighbours": {"Ge": {"Sb": {"number": 0.003, "distance_angstrom": 2.868}, "Se": {"number": 2.987, "distance_angstrom": 2.389}, "Te": {"number": 1.006, "distance_angstrom": 2.64}}, "Sb": {"Ge": {"number": 0.001, "distance_angstrom": 2.868}, "Se": {"number": 2.124, "distance_angstrom": 2.68}, "Te": {"number": 1.432, "distance_angstrom": 2.978}}, "Se": {"Ge": {"number": 0.584, "distance_angstrom": 2.389}, "Sb": {"number": 1.245, "distance_angstrom": 2.68}, "Se": {"number": 0.007, "distance_angstrom": 2.377}, "Te": {"number": 0.252, "distance_angstrom": 2.639}}, "Te": {"Ge": {"number": 0.093, "distance_angstrom": 2.64}, "Sb": {"number": 0.395, "distance_angstrom": 2.978}, "Se": {"number": 0.118, "distance_angstrom": 2.639}, "Te": {"number": 1.787, "distance_angstrom": 2.902}}}, "small_cells": {"asked": 6, "relaxed": 6, "with_hse06": 6, "whose_relaxation_ended_early": 0, "with_crystalline_order": 0}, "run_times": ["a learned potential's quench at 0.5 K/ps in LAMMPS, 4 melts to a run, 4 runs (399 to 401 atoms): 4,050 to 5,457 s each on 4 vCPUs (AMD EPYC, Intel Xeon).", "a learned potential's quench of 6 small cells in LAMMPS (79 atoms): 247 s on 4 vCPUs (AMD EPYC).", "r²SCAN-D3 relaxation, 6 runs (79 to 81 atoms): 224 to 988 s each on 16 vCPUs (AMD EPYC, Intel Xeon).", "r²SCAN-D3 single point, 6 runs (79 to 81 atoms): 9 to 31 s each on 16 vCPUs (AMD EPYC, Intel Xeon).", "HSE06 single point, 6 runs (79 to 81 atoms): 36 to 56 s each on 16 vCPUs (AMD EPYC, Intel Xeon)."]}